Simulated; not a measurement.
{"formula": "CoMn2O6", "space_group": "C2/m", "property": "infrared spectrum", "method": {"name": "r²SCAN+U+rVV10 (U = 2.3 eV on Co and 1.7 eV on Mn), from the harmonic vibrations at Γ and the Born charges, with those charges from Berry phases, and with the electronic permittivity in HSE06", "program": "dft", "known_error": "In our tests of r²SCAN on 200 measured infrared and Raman lines of 41 crystals, half of the frequencies were within 1.6% and nine in ten within 7%, soft ones worst, but no intensity was compared with a measurement; none of those tests was on a magnet."}, "notes": ["In our tests HSE06's electronic permittivity was 5% below the measured one in MnO, and 7 to 25% below PBEsol+U's in four oxides.", "By symmetry, the optical modes are 8Ag + 4Bg, seen in Raman spectra alone; and 4Au + 8Bu, seen in infrared spectra alone.", "Only a few kinds of bond are examined in naming a mode's motion, so it may also stretch others.", "The lines are at their harmonic, transverse frequencies. Stability away from Γ wasn't calculated. Intensities are areas, averaged over directions and for a mole of the formula as it's written. A relative one has the largest as 100, and is null where symmetry forbids the line. Brackets give the direction of the field that is absorbed. Only the main shares of the kinetic energy are given.", "The remaining notes are on the crystal's structure and ground state.", "In our tests on oxides, the gap in r²SCAN with a U missed measured ones by 0.5 eV on average, and was about as often too wide as too narrow.", "r²SCAN+U+rVV10 can choose the wrong magnetic order, or give one to a crystal that really has none."], "caution": "The crystal's structure or ground state is in some doubt; see the notes after the results.", "values": {"infrared_active_lines": 12, "strongest_line_cm-1": 500, "its_intensity_km_per_mol": 3039, "total_intensity_km_per_mol": 8665, "highest_polar_longitudinal_frequency_cm-1": 724, "lines": [{"frequency_cm-1": 149, "symmetry": "Ag", "relative_intensity": null, "raman_active": true, "kinetic_energy": "Mn 67%, O 33%"}, {"frequency_cm-1": 153, "symmetry": "Bu (⊥ b)", "relative_intensity": 0, "raman_active": false, "kinetic_energy": "Co 47%, O 30%, Mn 23%"}, {"frequency_cm-1": 223, "symmetry": "Bg", "relative_intensity": null, "raman_active": true, "kinetic_energy": "Mn 75%, O 25%"}, {"frequency_cm-1": 237, "symmetry": "Au (∥ b)", "relative_intensity": 1, "raman_active": false, "kinetic_energy": "Co 46%, Mn 29%, O 25%"}, {"frequency_cm-1": 340, "symmetry": "Bu (⊥ b)", "relative_intensity": 1, "raman_active": false, "kinetic_energy": "Co 39%, O 37%, Mn 24%"}, {"frequency_cm-1": 346, "symmetry": "Ag", "relative_intensity": null, "raman_active": true, "kinetic_energy": "Mn 61%, O 39%"}, {"frequency_cm-1": 443, "symmetry": "Bg", "relative_intensity": null, "raman_active": true, "kinetic_energy": "O 84%, Mn 16%", "motion": "stretches Co–O and Mn–O"}, {"frequency_cm-1": 474, "symmetry": "Au (∥ b)", "relative_intensity": 73, "raman_active": false, "kinetic_energy": "O 73%, Mn 27%", "motion": "stretches Mn–O"}, {"frequency_cm-1": 484, "symmetry": "Bg", "relative_intensity": null, "raman_active": true, "kinetic_energy": "O 92%", "motion": "stretches Mn–O"}, {"frequency_cm-1": 500, "symmetry": "Bu (⊥ b)", "relative_intensity": 100, "raman_active": false, "kinetic_energy": "O 69%, Mn 25%", "motion": "stretches Mn–O"}, {"frequency_cm-1": 501, "symmetry": "Ag", "relative_intensity": null, "raman_active": true, "kinetic_energy": "O 74%, Mn 26%", "motion": "stretches Mn–O"}, {"frequency_cm-1": 512, "symmetry": "Bu (⊥ b)", "relative_intensity": 29, "raman_active": false, "kinetic_energy": "O 70%, Co 21%", "motion": "stretches Co–O"}, {"frequency_cm-1": 525, "symmetry": "Au (∥ b)", "relative_intensity": 0, "raman_active": false, "kinetic_energy": "O 98%", "motion": "stretches Mn–O"}, {"frequency_cm-1": 527, "symmetry": "Ag", "relative_intensity": null, "raman_active": true, "kinetic_energy": "O 96%", "motion": "stretches Co–O and Mn–O"}, {"frequency_cm-1": 534, "symmetry": "Bg", "relative_intensity": null, "raman_active": true, "kinetic_energy": "O 100%", "motion": "stretches Mn–O"}, {"frequency_cm-1": 542, "symmetry": "Au (∥ b)", "relative_intensity": 63, "raman_active": false, "kinetic_energy": "O 68%, Co 31%", "motion": "stretches Co–O"}, {"frequency_cm-1": 549, "symmetry": "Ag", "relative_intensity": null, "raman_active": true, "kinetic_energy": "O 93%"}, {"frequency_cm-1": 568, "symmetry": "Bu (⊥ b)", "relative_intensity": 10, "raman_active": false, "kinetic_energy": "O 93%", "motion": "stretches Mn–O"}, {"frequency_cm-1": 580, "symmetry": "Ag", "relative_intensity": null, "raman_active": true, "kinetic_energy": "O 99%", "motion": "stretches Co–O"}, {"frequency_cm-1": 595, "symmetry": "Bu (⊥ b)", "relative_intensity": 1, "raman_active": false, "kinetic_energy": "O 85%"}, {"frequency_cm-1": 600, "symmetry": "Ag", "relative_intensity": null, "raman_active": true, "kinetic_energy": "O 96%", "motion": "stretches Mn–O"}, {"frequency_cm-1": 607, "symmetry": "Bu (⊥ b)", "relative_intensity": 6, "raman_active": false, "kinetic_energy": "O 70%, Mn 25%", "motion": "stretches Mn–O"}, {"frequency_cm-1": 654, "symmetry": "Ag", "relative_intensity": null, "raman_active": true, "kinetic_energy": "O 68%, Mn 32%", "motion": "stretches Mn–O"}, {"frequency_cm-1": 659, "symmetry": "Bu (⊥ b)", "relative_intensity": 0, "raman_active": false, "kinetic_energy": "O 73%, Co 20%"}]}, "structure": {"cell": {"a": 12.002, "b": 2.852, "c": 5.5, "beta": 100.34}, "sites": [["Co", "2a", 0, 0, 0], ["Mn", "4i", 0.3341, 0, 0.6689], ["O", "4i", 0.1577, 0, 0.1003], ["O", "4i", 0.1737, 0, 0.5622], ["O", "4i", 0.4931, 0, 0.774]], "relaxed_in": "r²SCAN+U+rVV10 (U = 2.3 eV on Co and 1.7 eV on Mn)", "starting_structure": "a calculated one from the Alexandria database"}, "ground_state": {"method": "r²SCAN+U+rVV10", "program": "dft", "energy_above_hull_meV_per_atom": 120, "magnetic_order": "ferromagnetic", "kind_of_order_is_decided_in_this_method": false}, "notes_on_the_results": {"notes": ["The Born charges, as means over directions and each element's atoms, are 3.33 for Co, 4.32 for Mn and −2.00 for O. A line's dipole needn't follow from the mean Born charges, since their principal values run from 1.00 to 4.83 for Co, from 1.28 to 6.05 for Mn and from −3.05 to −0.51 for O.", "The remaining notes are on the crystal's structure and ground state.", "The magnetic order is undecided, since the lowest states are too close to rank with confidence.", "The gap depends on the order: in r²SCAN+U+rVV10 and on the same k-points, another state, with opposed spins and no net moment, has a gap that is 0.30 eV wider."]}, "run_times": {"this_property": ["r²SCAN+U+rVV10 finite-difference Γ-point phonons with their ground state (9 atoms, 160 k-points, spin-polarised): 4.0 min on 16 vCPUs (Intel Xeon).", "r²SCAN+U+rVV10 single point with Berry-phase polarisation, 19 runs (9 atoms, 600 k-points, spin-polarised): 13 to 81 s each on 16 vCPUs (Intel Xeon), summing to 12 min.", "HSE06 single point (9 atoms, 48 k-points, spin-polarised): 85 s on 16 vCPUs (Intel Xeon).", "HSE06 DFPT permittivity and Born charges with their ground state (9 atoms, 48 k-points, further k-points of its own for the field's response, spin-polarised): 3.2 min on 16 vCPUs (Intel Xeon).", "Together these used 5.6 vCPU-hours."]}}